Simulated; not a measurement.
{"formula": "Cs3Rb2OsO6", "space_group": "C2/m", "property": "orbital make-up of the electronic states", "method": {"name": "r²SCAN, with Löwdin's projections of the states", "program": "our DFT code", "known_error": "In our tests on 61 crystals, our DFT code and VASP agreed within 0.05 eV on a centre and 1 point on a share nine times in ten, but another choice of orbitals often changes a share by 10 to 60% of itself, and typically moves a centre by 0.1 eV, or by 0.3 for an early metal's d and 0.7 for a metal's p."}, "notes": ["Our DFT code projects the states on free atoms' orbitals, made orthogonal by Löwdin's method, and our own script averages over energy, so counts and shares are approximate.", "A shell's centre is the mean energy of the middle 80% of its filled states, over all its element's atoms, and its marks are the means around their 10% and 90% points. Its count includes its share of the bonds, so a formally empty shell has one too.", "What a shell has below the lowest energy that is counted, as in the 2s bands of N, O and F, is left out, so its count can be short.", "Energies are from the valence-band top, and states are counted down to −12 eV, or −17 for Cs 5p and Rb 4p. A shell may have gaps between its marks, so its centre is a mean and needn't be a level. Weight in a distant band can pull a mark far out, and the centre too.", "The shares of the highest filled and the lowest empty state are means over any states that are degenerate with them. Those within 0.3 eV can differ, since a flatter band nearby can outweigh that state.", "The rest of the states lies in shells that aren't named, such as most elements' outer s, or in no orbital, as between the atoms. Most metals' empty p shells aren't projected on, so their neighbours' counts and shares take in part of that weight.", "The empty d shell of Cs isn't projected on, so the other atoms' shares take in part of that weight.", "These states are calculated without spin–orbit coupling, which would split Cs 5p, Os 5d and Rb 4p.", "The remaining notes are on the crystal's structure and ground state.", "The magnetic orders were compared without spin–orbit coupling, which is strong on Os, and can change which is lowest.", "r²SCAN can choose the wrong magnetic order, or give one to a crystal that really has none."], "caution": "The crystal's structure or ground state is in some doubt; see the notes after the results.", "values": {"filled_shells": {"Cs 5p": {"electrons_per_atom": 5.9, "centre_eV": -9.68, "lower_mark_eV": -10.5, "upper_mark_eV": -8.8}, "Rb 4p": {"electrons_per_atom": 5.9, "centre_eV": -11.6, "lower_mark_eV": -11.9, "upper_mark_eV": -11.1}, "Os 5d": {"electrons_per_atom": 4.9, "centre_eV": -6.06, "lower_mark_eV": -6.8, "upper_mark_eV": -3.1}, "O 2p": {"electrons_per_atom": 5.0, "centre_eV": -3.29, "lower_mark_eV": -6.3, "upper_mark_eV": -1.8}}, "shares_within_0.3_eV_of_the_valence_band_top_percent": {"O 2p": 51, "Os 5d": 40, "the rest": 8}, "shares_within_0.3_eV_of_the_conduction_band_bottom_percent": {"O 2p": 48, "Os 5d": 44, "the rest": 8}, "shares_of_the_highest_filled_state_percent": {"O 2p": 54, "Os 5d": 40, "the rest": 6}, "shares_of_the_lowest_empty_state_percent": {"O 2p": 45, "Os 5d": 45, "the rest": 10}, "other_spins_edge_below_the_valence_band_top_eV": 1.48, "other_spins_edge_above_the_conduction_band_bottom_eV": 0.19, "top_and_bottom_have_opposite_spins": false}, "structure": {"cell": {"a": 6.722, "b": 11.611, "c": 6.688, "beta": 109.36}, "sites": [["Cs", "2a", 0, 0, 0], ["Cs", "4g", 0, 0.3322, 0], ["Rb", "4h", 0, 0.1666, 0.5], ["Os", "2d", 0, 0.5, 0.5], ["O", "4i", 0.3273, 0, 0.6816], ["O", "8j", 0.1744, 0.3845, 0.6713]], "relaxed_in": "r²SCAN", "starting_structure": "a calculated one from the Alexandria database"}, "ground_state": {"method": "r²SCAN", "program": "our DFT code", "energy_above_hull_meV_per_atom": 6, "magnetic_order": "ferromagnetic", "kind_of_order_is_decided_in_this_method": false}, "notes_on_the_results": {"notes": ["The highest energy at which Cs 5p holds most of the states is −8.94 eV, and the next band begins 1.90 eV above that. The highest energy at which Rb 4p holds most of the states is −11.24 eV, and the next band begins 0.40 eV above that.", "The remaining notes are on the crystal's structure and ground state.", "The magnetic order is undecided, since an order that lay near or below parallel spins in rougher runs has no final run on this structure.", "A distortion to a lower symmetry strains the crystal by up to 0.4% and shifts atoms by up to 0.02 Å, which is averaged out in the structure that is given.", "Without a U, the gap in r²SCAN of a compound with moments on an open d shell can be several times too narrow."]}, "run_times": {"this_property": ["Our DFT code, r²SCAN single point with density of states (24 atoms, 60 k-points, 432-point k-mesh for the density of states, spin-polarised): 4.9 min on 16 vCPUs (Intel Xeon)."]}}